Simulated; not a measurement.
{"formula": "ZrO2", "space_group": "P2_1/c", "property": "relaxed structure and ground state", "method": {"name": "rVV10", "program": "VASP 6.6.1", "in_general": "The crystal is relaxed with density functional theory in VASP, a plane-wave PAW code, using rVV10, a nonlocal van der Waals functional, with spin. DFT starts from a learned potential's guess (PET-MAD or PET-OMat) where that lies near the starting structure, and from the starting structure too where the guess goes far. A few collinear magnetic orders are tried wherever a moment survives, and the relaxation keeps the starting symmetry unless such an order lowers it. All this is at 0 K, for perfectly ordered crystals, without zero-point energy, spin–orbit coupling or a Hubbard U. VASP gives the energies, forces and stresses, and our own optimiser moves the atoms and the cell, with the stress corrected for the finite cutoff."}, "values": {"volume_Å3_per_atom": 12.18, "density_g_per_cm3": 5.6, "formation_energy_eV_per_atom": -3.652, "band_gap_eV": 3.54, "least_direct_gap_eV": 3.59, "magnetic_order": "none"}, "structure": {"cell": {"a": 5.208, "b": 5.27, "c": 5.396, "beta": 99.33}, "sites": [["Zr", "4e", 0.2243, 0.0414, 0.2903], ["O", "4e", 0.0513, 0.7429, 0.5226], ["O", "4e", 0.4318, 0.1692, 0.6543]], "relaxed_in": "rVV10", "starting_structure": "a measured one from the Crystallography Open Database", "before_relaxation": {"space_group": "P2_1/c", "cell": {"a": 5.148, "b": 5.21, "c": 5.316, "beta": 99.21}, "sites": [["Zr", "4e", 0.2247, 0.0399, 0.2909], ["O", "4e", 0.051, 0.7401, 0.522], ["O", "4e", 0.432, 0.171, 0.658]]}}, "measured": ["Measured at 298 K: a = 5.148 Å, b = 5.210 Å, c = 5.316 Å and β = 99.21° (Suzuki-Muresan et al., Journal of Applied Crystallography, 2010; COD 2300296). The relaxed volume is 3.8% larger. In the measured cell, the relaxed fractional coordinates put every atom within 0.03 Å of its measured place."], "notes_on_the_results": {"notes": ["Relaxed ZrO₂: space group P2_1/c, 12 atoms in the primitive cell, 12.18 Å³ per atom, 5.60 g/cm³", "Neighbours: Zr has 7 O at 2.07 to 2.29 Å. O1 has 4 Zr (1 at 2.17, 1 at 2.20 and 2 at 2.29 Å). O2 has 3 Zr (1 at 2.07, 1 at 2.09 and 1 at 2.19 Å). The shortest Zr–Zr distance is 3.38 Å.", "Formation energy: −3.652 eV per atom, from hcp Zr (space group P6_3/mmc) and O₂ molecules.", "Magnetism: no moments survive from a start with parallel spins.", "Band gap (rVV10): 3.54 eV, indirect, from Γ to the zone-boundary point k = (0.5, 0, 0). The least direct gap is 3.59 eV, at a point near k = (0.44, 0, 0.14). Here k is in the reciprocal axes of the conventional cell."]}, "run_times": {"this_calculation": ["VASP, rVV10 single point, 2 runs (12 atoms): 37 s (126 k-points) and 63 s (36 k-points, spin-polarised, light settings) on 16 vCPUs (AMD EPYC).", "The learned potential PET-OMat, finite-difference Hessian to precondition DFT's relaxation (12 atoms): 13 s on 4 vCPUs (AMD EPYC).", "VASP, rVV10 relaxation (12 atoms, 36 k-points, 4 steps): 2.1 min on 16 vCPUs (Intel Xeon).", "VASP, rVV10 single point with band energies (12 atoms, 72 k-points, bands at 186 k-points): 2.8 min on 16 vCPUs (AMD EPYC).", "Together these used 1.8 vCPU-hours."]}}